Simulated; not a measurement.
{"material": "amorphous Al₅₄Mg₃₇Si₉ oxide", "family": "silicate glasses and oxynitrides", "design": {"base": "Al", "second": "Mg", "second_percent": 37, "third": "Si", "third_percent": 9, "fourth": null, "fourth_percent": 0, "nitrogen": 0}, "nominal_atomic_percent": {"Al": 22.88, "Mg": 15.68, "O": 57.63, "Si": 3.81}, "method": "One cell of this glass, which learned potentials quenched from the melt and DFT then relaxed. One cell's values scatter about the glass's. Springs kept the hot anions from pairing. So fast a quench leaves more disorder than a real glass has, and the composition may really crystallise or unmix. VASP then calculated the cells in r²SCAN+rVV10 at one k-point, without spin. A cell counts as relaxed if no force is over 0.15 eV/Å. A learned potential proposes how the ions follow a strain or a field, and directions in which it slides are pinned. That can leave one cell's modulus a fifth too high. The moduli are Voigt's averages, an upper bound. Neighbours are counted within 1.32 times the cation's usual distance to its three nearest anions, and their means are over the cations. The mean bond length averages each kind of bond's median. The formation energy is from the elements' crystals and molecules, whose runs had their own cutoff and k-meshes, with no correction. The electrons' responses are plain r²SCAN's. The spectrum is of independent electrons on a finer mesh, with the empty bands raised by HSE06's shift. Tauc's line is fitted where α is 30,000 to 200,000 per cm, and no gap is given where it ends well below the cells' lowest transitions. The index is at 633 nm, from ε∞ in a finite field, with that spectrum's dispersion.", "check_against_measurements": {"summary": "Against measurements on dense films and bulk glasses of oxides and oxynitrides, this method's mean error, and its root-mean-square error in a change, were: density 1% low and 5% (45 cases); Young's modulus 18% low and 21% (29 cases); index 1% high and 3% (34 cases); dielectric constant κ 3% low and 37% (76 cases); Tauc gap 13% low and 23% (31 cases, and 1 with no value). Over amorphous materials of all sorts, they were 1% high and 2% for 50 bond lengths, and 1% high and 13% for 53 coordination numbers. No formation energy or thermal conductivity was compared.", "properties": {"density": {"bar": "met", "least_change_taken_as_resolved": "12%"}, "Young's modulus": {"bar": "missed, with an error in a change of 21% (23% among films), against a bar of 11% and 64% for predicting no change", "least_change_taken_as_resolved": "26%"}, "refractive index": {"bar": "missed, with an error in a change of 4.1% among films, against a bar of 3.5% and 19% for predicting no change", "least_change_taken_as_resolved": "7%"}, "dielectric constant κ": {"bar": "missed, with an error in a change of 37% (45% among films), against a bar of 15% and 90% for predicting no change", "least_change_taken_as_resolved": "45%"}, "Tauc gap": {"bar": "missed, with an error in a change of 23%, against a bar of 9% and 39% for predicting no change", "least_change_taken_as_resolved": "26%"}, "mean bond length": {"bar": "missed, with an error in a change of 2.7% among films, against a bar of 2% and 22% for predicting no change", "least_change_taken_as_resolved": "4%"}, "mean coordination number": {"bar": "missed, with an error in a change of 13% (15% among films), against a bar of 10% and 69% for predicting no change", "least_change_taken_as_resolved": "17%"}}}, "atoms_in_the_cell": {"Al": 24, "Mg": 16, "O": 58, "Si": 3}, "density_g_per_cm3": 2.946, "youngs_modulus_gpa": 129.286, "mean_coordination": 4.395, "mean_bond_length_angstrom": 1.866, "formation_energy_ev_per_atom": -3.119, "static_dielectric_constant": 8.021, "refractive_index": 1.646, "tauc_gap_ev": 5.082, "bulk_modulus_gpa": 115.143, "shear_modulus_gpa": 49.238, "electronic_dielectric_constant": 2.667, "hse06_gap_between_levels_at_gamma_ev": 4.916, "failures": [], "structure_from_the_learned_potential": {"cubic_cell_side_angstrom": 10.489, "positions_angstrom": {"Al": [[1.853, 6.862, 0.719], [5.678, 4.36, 7.598], [4.022, 6.464, 6.114], [2.497, 2.401, 1.176], [6.203, 10.183, 6.487], [0.391, 5.017, 3.2], [7.933, 5.691, 3.388], [5.477, 3.365, 0.009], [8.282, 0.357, 4.322], [6.601, 0.419, 9.507], [8.193, 3.044, 8.583], [8.451, 7.589, 8.81], [10.195, 7.249, 6.484], [4.715, 2.108, 5.554], [6.468, 6.447, 0.581], [0.043, 9.643, 8.33], [9.374, 6.692, 0.951], [1.493, 9.894, 0.589], [7.47, 9.049, 1.664], [0.532, 9.982, 5.436], [3.702, 5.21, 9.856], [3.946, 0.577, 9.871], [2.778, 3.8, 7.176], [6.93, 7.122, 5.995]], "Mg": [[10.398, 8.235, 3.074], [7.58, 2.787, 5.419], [10.274, 2.119, 3.31], [3.813, 9.054, 5.139], [5.927, 8.398, 3.707], [2.601, 0.132, 3.118], [7.518, 1.59, 1.874], [2.713, 0.609, 6.685], [2.41, 3.422, 4.324], [2.41, 7.652, 8.459], [9.101, 0.248, 10.31], [10.392, 3.929, 6.309], [0.298, 5.102, 8.862], [1.203, 1.754, 8.812], [4.283, 8.688, 1.395], [5.268, 8.224, 8.851]], "O": [[0.554, 0.282, 7.066], [0.49, 0.107, 9.79], [7.298, 10.449, 0.634], [6.223, 3.041, 1.649], [10.032, 0.343, 4.295], [7.888, 5.859, 1.561], [0.471, 6.575, 1.781], [1.109, 2.656, 0.124], [6.918, 7.317, 9.601], [1.205, 3.439, 7.817], [3.501, 7.977, 6.82], [1.912, 5.575, 10.007], [8.204, 1.971, 3.643], [2.209, 5.161, 3.308], [7.461, 0.666, 5.815], [4.775, 5.002, 2.846], [8.025, 1.396, 9.095], [9.579, 5.99, 3.829], [6.653, 3.84, 8.988], [5.986, 8.61, 5.733], [1.945, 8.382, 10.338], [8.953, 9.253, 8.959], [2.035, 2.11, 2.844], [4.054, 4.189, 8.355], [3.035, 2.467, 5.995], [4.707, 9.547, 10.195], [10.449, 8.328, 5.108], [5.847, 3.101, 6.397], [4.844, 2.619, 3.885], [3.672, 3.444, 0.416], [5.369, 1.632, 9.924], [4.048, 6.976, 4.361], [9.045, 8.346, 1.504], [2.928, 0.908, 8.541], [7.109, 6.906, 4.284], [9.55, 6.521, 9.717], [2.84, 0.642, 0.801], [5.719, 5.978, 6.73], [8.387, 7.306, 7.008], [5.337, 5.188, 0.211], [6.119, 7.874, 1.667], [7.411, 9.757, 3.264], [1.16, 9.55, 2.24], [4.002, 6.828, 9.22], [7.03, 4.241, 3.896], [6.233, 9.849, 8.17], [8.66, 3.361, 6.937], [10.214, 3.977, 1.911], [0.42, 3.645, 4.46], [4.262, 9.473, 3.201], [3.303, 6.938, 1.769], [2.209, 10.181, 5.025], [0.155, 5.685, 6.965], [9.45, 3.686, 9.737], [3.06, 5.037, 5.995], [0.64, 8.142, 7.735], [4.663, 0.412, 5.988], [9.383, 1.709, 1.17]], "Si": [[5.726, 3.711, 3.074], [3.561, 6.038, 3.109], [10.102, 3.056, 0.603]]}}, "structure_relaxed_by_dft": {"cubic_cell_side_angstrom": 10.491, "positions_angstrom": {"Al": [[1.853, 6.863, 0.714], [5.683, 4.363, 7.599], [4.016, 6.476, 6.117], [2.502, 2.403, 1.175], [6.198, 10.184, 6.494], [0.393, 5.019, 3.204], [7.939, 5.696, 3.392], [5.478, 3.366, 10.49], [8.278, 0.359, 4.324], [6.619, 0.424, 9.507], [8.2, 3.043, 8.588], [8.456, 7.584, 8.815], [10.2, 7.25, 6.481], [4.72, 2.105, 5.55], [6.47, 6.442, 0.584], [0.032, 9.65, 8.333], [9.383, 6.687, 0.952], [1.495, 9.899, 0.585], [7.47, 9.044, 1.664], [0.532, 9.989, 5.433], [3.701, 5.209, 9.854], [3.953, 0.571, 9.871], [2.781, 3.804, 7.176], [6.931, 7.125, 6.0]], "Mg": [[10.407, 8.238, 3.07], [7.582, 2.785, 5.42], [10.264, 2.125, 3.314], [3.812, 9.065, 5.135], [5.931, 8.395, 3.711], [2.607, 0.138, 3.12], [7.514, 1.588, 1.874], [2.713, 0.614, 6.685], [2.396, 3.424, 4.327], [2.412, 7.679, 8.444], [9.104, 0.232, 10.33], [10.391, 3.936, 6.313], [0.301, 5.098, 8.867], [1.201, 1.755, 8.811], [4.292, 8.69, 1.41], [5.266, 8.221, 8.866]], "O": [[0.551, 0.284, 7.067], [0.488, 0.109, 9.792], [7.293, 10.445, 0.636], [6.234, 3.051, 1.638], [10.03, 0.354, 4.303], [7.895, 5.861, 1.564], [0.475, 6.576, 1.783], [1.111, 2.644, 0.126], [6.92, 7.315, 9.608], [1.208, 3.436, 7.816], [3.492, 7.998, 6.808], [1.912, 5.559, 10.023], [8.196, 1.97, 3.64], [2.204, 5.166, 3.316], [7.453, 0.667, 5.815], [4.774, 4.996, 2.85], [8.046, 1.396, 9.109], [9.586, 5.997, 3.834], [6.655, 3.829, 8.988], [5.985, 8.611, 5.739], [1.926, 8.381, 10.332], [8.948, 9.252, 8.967], [2.038, 2.112, 2.847], [4.06, 4.183, 8.354], [3.041, 2.473, 5.991], [4.689, 9.533, 10.206], [10.458, 8.334, 5.106], [5.845, 3.109, 6.391], [4.877, 2.598, 3.879], [3.675, 3.444, 0.413], [5.377, 1.627, 9.927], [4.045, 6.982, 4.36], [9.048, 8.347, 1.491], [2.928, 0.907, 8.542], [7.107, 6.904, 4.29], [9.559, 6.52, 9.719], [2.84, 0.645, 0.796], [5.717, 5.982, 6.732], [8.39, 7.312, 7.01], [5.339, 5.191, 0.204], [6.12, 7.87, 1.671], [7.421, 9.747, 3.266], [1.167, 9.554, 2.24], [3.987, 6.828, 9.2], [7.041, 4.246, 3.893], [6.224, 9.856, 8.179], [8.659, 3.368, 6.94], [10.222, 3.976, 1.915], [0.414, 3.644, 4.464], [4.273, 9.483, 3.206], [3.303, 6.942, 1.769], [2.208, 10.193, 5.023], [0.154, 5.688, 6.975], [9.455, 3.683, 9.74], [3.049, 5.052, 6.005], [0.635, 8.152, 7.733], [4.659, 0.411, 5.994], [9.379, 1.705, 1.173]], "Si": [[5.738, 3.711, 3.068], [3.563, 6.037, 3.11], [10.107, 3.052, 0.606]]}}, "run_times": ["melt and quench on the learned potential PET-MAD-S 1.6 (with VASP's single points, to correct its pressure), 6 runs (97 to 104 atoms): 5,774 to 6,982 s each on 4 vCPUs (AMD EPYC).", "r²SCAN+rVV10 relaxation in VASP, 6 runs (97 to 104 atoms): 196 to 330 s each on 16 vCPUs (AMD EPYC, Intel Xeon).", "r²SCAN response to a field in VASP, 4 runs (97 to 104 atoms): 610 to 897 s each on 16 vCPUs (AMD EPYC).", "r²SCAN+rVV10 force constants in VASP, 4 runs (97 to 104 atoms): 499 to 748 s each on 16 vCPUs (AMD EPYC).", "r²SCAN+rVV10 elastic constants in VASP, with no result: 762 s on 16 vCPUs (Intel Xeon).", "HSE06 levels in VASP, 4 runs (97 to 104 atoms): 96 to 160 s each on 16 vCPUs (AMD EPYC, Intel Xeon).", "r²SCAN optical spectrum in VASP, 4 runs (97 to 104 atoms): 314 to 475 s each on 16 vCPUs (AMD EPYC, Intel Xeon).", "r²SCAN+rVV10 elastic constants in VASP, 5 runs (97 to 104 atoms): 569 to 1,123 s each on 16 vCPUs (AMD EPYC, Intel Xeon)."]}